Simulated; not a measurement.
{"material": "amorphous Si₆₈Al₁₈P₁₄ oxide", "family": "silicate glasses and oxynitrides", "design": {"base": "Si", "second": "P", "second_percent": 14, "third": "Al", "third_percent": 18, "fourth": null, "fourth_percent": 0, "nitrogen": 0}, "nominal_atomic_percent": {"Al": 6.04, "O": 66.44, "P": 4.7, "Si": 22.82}, "method": "The learned potential PET-MAD-S 1.6 cooled 6 melts of about 100 atoms (starting temperature 4200 to 4500 K) at 92 to 99 K/ps, with its pressure corrected to DFT's, to 45% of their starting temperature, and then to 300 K in a few ps. r²SCAN+rVV10 then relaxed each glass's atoms and volume at 0 K. Springs kept the hot anions from pairing. So fast a quench leaves more disorder than a real glass has, and the composition may really crystallise or unmix. VASP then calculated the cells in r²SCAN+rVV10 at one k-point, without spin. A cell counts as relaxed if no force is over 0.15 eV/Å. A learned potential proposes how the ions follow a strain or a field, and directions in which it slides are pinned. That can leave one cell's modulus a fifth too high. The moduli are Voigt's averages, an upper bound. Neighbours are counted within 1.32 times the cation's usual distance to its three nearest anions, and their means are over the cations. The mean bond length averages each kind of bond's median. The formation energy is from the elements' crystals and molecules, whose runs had their own cutoff and k-meshes, with no correction. The electrons' responses are plain r²SCAN's. The spectrum is of independent electrons on a finer mesh, with the empty bands raised by HSE06's shift. Tauc's line is fitted where α is 30,000 to 200,000 per cm, and no gap is given where it ends well below the cells' lowest transitions. The index is at 633 nm, from ε∞ in a finite field, with that spectrum's dispersion.", "check_against_measurements": {"summary": "Against measurements on dense films and bulk glasses of oxides and oxynitrides, this method's mean error, and its root-mean-square error in a change, were: density 1% low and 5% (45 cases); Young's modulus 18% low and 21% (29 cases); index 1% high and 3% (34 cases); dielectric constant κ 3% low and 37% (76 cases); Tauc gap 13% low and 23% (31 cases, and 1 with no value). Over amorphous materials of all sorts, they were 1% high and 2% for 50 bond lengths, and 1% high and 13% for 53 coordination numbers. No formation energy or thermal conductivity was compared.", "properties": {"density": {"bar": "met", "least_change_taken_as_resolved": "12%"}, "Young's modulus": {"bar": "missed, with an error in a change of 21% (23% among films), against a bar of 11% and 64% for predicting no change", "least_change_taken_as_resolved": "26%"}, "refractive index": {"bar": "missed, with an error in a change of 4.1% among films, against a bar of 3.5% and 19% for predicting no change", "least_change_taken_as_resolved": "7%"}, "dielectric constant κ": {"bar": "missed, with an error in a change of 37% (45% among films), against a bar of 15% and 90% for predicting no change", "least_change_taken_as_resolved": "57%"}, "Tauc gap": {"bar": "missed, with an error in a change of 23%, against a bar of 9% and 39% for predicting no change", "least_change_taken_as_resolved": "26%"}, "mean bond length": {"bar": "missed, with an error in a change of 2.7% among films, against a bar of 2% and 22% for predicting no change", "least_change_taken_as_resolved": "4%"}, "mean coordination number": {"bar": "missed, with an error in a change of 13% (15% among films), against a bar of 10% and 69% for predicting no change", "least_change_taken_as_resolved": "17%"}}}, "density_g_per_cm3": {"mean": 2.301, "standard_error": 0.032, "cells": 6}, "youngs_modulus_gpa": {"mean": 67.072, "standard_error": 3.497, "cells": 6}, "refractive_index": {"mean": 1.475, "standard_error": 0.007, "cells": 4}, "static_dielectric_constant": {"mean": 4.075, "standard_error": 0.123, "cells": 4}, "tauc_gap_ev": {"mean": 7.299, "standard_error": 0.052, "cells": 4}, "mean_coordination": {"mean": 4.015, "standard_error": 0.01, "cells": 6}, "mean_bond_length_angstrom": {"mean": 1.632, "standard_error": 0.002, "cells": 6}, "formation_energy_ev_per_atom": {"mean": -2.888, "standard_error": 0.009, "cells": 6}, "reuss_lower_bound_on_youngs_modulus_gpa": 58.764, "neighbours": {"Al": {"O": {"number": 4.056, "median_distance_angstrom": 1.748}}, "O": {"Al": {"number": 0.365, "median_distance_angstrom": 1.748}, "P": {"number": 0.28, "median_distance_angstrom": 1.535}, "Si": {"number": 1.382, "median_distance_angstrom": 1.621}}, "P": {"O": {"number": 4.0, "median_distance_angstrom": 1.535}}, "Si": {"O": {"number": 4.007, "median_distance_angstrom": 1.621}}}, "spectrum": {"note": "Near and below the gap it includes the defect states that so fast a quench leaves.", "photon_energy_ev": [6.3, 6.8, 7.3, 7.8, 8.3, 8.8, 9.3, 9.8, 10.3], "epsilon_2": [0.001, 0.009, 0.035, 0.078, 0.152, 0.29, 0.477, 0.728, 1.041]}, "notes_on_the_results": {"remarks": ["HSE06's highest filled and lowest empty levels at Γ, which may be a defect's, lie 6.50, 6.13, 6.39, 6.48 eV apart in the cells. It puts the six levels on each side of the gap 1.14 eV further apart, on average, than r²SCAN does.", "Tauc's line is fitted to the cells' mean r²SCAN spectrum of independent electrons, raised by that much, where α is 30,000 to 200,000 cm⁻¹. α first reaches 10,000 cm⁻¹ at 7.45 eV and 100,000 cm⁻¹ at 9.10 eV.", "The cells' own indices are 1.463, 1.480, 1.463, 1.491, and those cells' mean density is 2.266 g/cm³."]}, "run_times": ["melt and quench on the learned potential PET-MAD-S 1.6 (with VASP's single points, to correct its pressure), 6 runs (98 to 104 atoms): 2,815 to 5,354 s each on 4 vCPUs (AMD EPYC, Intel Xeon).", "r²SCAN+rVV10 relaxation in VASP, 6 runs (98 to 104 atoms): 199 to 498 s each on 16 vCPUs (AMD EPYC, Intel Xeon).", "r²SCAN response to a field in VASP, 4 runs (98 to 104 atoms): 807 to 1,874 s each on 16 vCPUs (AMD EPYC, Intel Xeon).", "r²SCAN response to a field in VASP (again, by damped steps, as the Born charges had missed their sum rule), 4 runs (98 to 104 atoms): 1,367 to 2,375 s each on 16 vCPUs (AMD EPYC).", "r²SCAN+rVV10 force constants in VASP, 4 runs (98 to 104 atoms): 586 to 786 s each on 16 vCPUs (AMD EPYC).", "r²SCAN+rVV10 elastic constants in VASP, 6 runs (98 to 104 atoms): 750 to 1,299 s each on 16 vCPUs (AMD EPYC, Intel Xeon).", "HSE06 levels in VASP, 4 runs (98 to 104 atoms): 154 to 225 s each on 16 vCPUs (AMD EPYC, Intel Xeon).", "r²SCAN optical spectrum in VASP, 4 runs (98 to 104 atoms): 403 to 914 s each on 16 vCPUs (AMD EPYC, Intel Xeon)."]}